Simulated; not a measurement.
{"formula": "Pd5PtSe12", "space_group": "C2/m", "property": "electric field gradients and quadrupole couplings", "method": {"name": "r²SCAN+rVV10", "program": "dft", "known_error": "In our tests on 74 crystals, 83 quadrupole couplings of various elements lay typically 10% from the measured ones, and within 25% four times in five, though small ones can be far off."}, "notes": ["The gradients are for atoms at rest. Vzz is the tensor's principal value of largest size. A site's number counts its element's sites in the structure's order.", "Spin–orbit coupling is left out, which can move the gradients at and beside Pt. In our tests it moved some heavy elements' by next to nothing, and Bi's in Bi₂Se₃ by over half."], "caution": "Some of these results are doubtful; see the notes after them.", "values": {"sites": {"Pd1": {"Vzz_1e21_V_per_m2": null}, "Pd2": {"Vzz_1e21_V_per_m2": null}, "Pd3": {"Vzz_1e21_V_per_m2": null}, "Pt": {"Vzz_1e21_V_per_m2": null}, "Se1": {"Vzz_1e21_V_per_m2": 2.96, "asymmetry": 0.27, "Vzz_axis": "along a"}, "Se2": {"Vzz_1e21_V_per_m2": 1.7, "asymmetry": 0.09, "Vzz_axis": "at 51° to its shortest bond (to Pd)"}, "Se3": {"Vzz_1e21_V_per_m2": 2.94, "asymmetry": 0.28, "Vzz_axis": "at 31° to its shortest bond (to Pt)"}, "Se4": {"Vzz_1e21_V_per_m2": 1.48, "asymmetry": 0.13, "Vzz_axis": "at 51° to its shortest bond (to Pd)"}}}, "structure": {"cell": {"a": 6.423, "b": 11.124, "c": 10.862, "beta": 101.4}, "sites": [["Pd", "2a", 0, 0, 0], ["Pd", "4g", 0, 0.3333, 0], ["Pd", "4h", 0, 0.1667, 0.5], ["Pt", "2d", 0, 0.5, 0.5], ["Se", "4i", 0.1262, 0, 0.3767], ["Se", "4i", 0.2925, 0, 0.8763], ["Se", "8j", 0.1251, 0.3338, 0.3766], ["Se", "8j", 0.2081, 0.1664, 0.1235]], "relaxed_in": "r²SCAN+rVV10", "starting_structure": "a calculated one from the Alexandria database"}, "ground_state": {"method": "r²SCAN+rVV10", "program": "dft", "energy_above_hull_meV_per_atom": 16, "magnetic_order": "none"}, "notes_on_the_results": {"notes": ["In 10²¹ V/m², Vzz comes out as +2.72 (asymmetry 0.05) at Pd1, +2.7 (asymmetry 0.02) at Pd2, +2.68 (asymmetry 0.00) at Pd3 and +7.5 (asymmetry 0.01) at Pt. That isn't given as a value, since it's what is left of large parts that cancel, on which our codes have disagreed.", "At Se1, a coarser mesh of k-points changes the gradient by 6%.", "At Se2, a coarser mesh of k-points changes the gradient by 9%.", "At Se3, a coarser mesh of k-points changes the gradient by 7%.", "At Se4, a coarser mesh of k-points changes the gradient by 10%.", "By Löwdin's projections, Se1's p orbital along the axis of Vzz holds 1.41 electrons, and the two across it 1.44 each on average; Se2's p orbital along the axis of Vzz holds 1.43 electrons, and the two across it 1.43 each on average; Se3's p orbital along the axis of Vzz holds 1.41 electrons, and the two across it 1.44 each on average. These counts move charge from anions to cations, so they compare only between sites with like neighbours, and to about 0.03 electron. In our tests an imbalance of under 0.2 electron followed the gradient poorly."]}, "run_times": {"this_property": ["r²SCAN+rVV10 single point with electric field gradients, 2 runs (18 atoms): 23 s (320 k-points) and 63 s (540 k-points) on 16 vCPUs.", "r²SCAN+rVV10 single point (18 atoms, 320 k-points): 60 s on 16 vCPUs (Intel Xeon).", "Together these used 39 vCPU-minutes."]}}